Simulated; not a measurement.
{"property": "how strain changes a point defect's energies", "host": "B2 RuAl", "formula": "RuAl", "defect": "Rh on a site of Al", "symbol": "Rh_Al", "method": "Plane-wave PAW DFT, in a supercell of 128 sites with 6×6×6 k-points, Methfessel–Paxton smearing of 0.2 eV and the defect's own symmetry, at 0 K and without vibrations, dispersion or spin–orbit coupling. It started on that site and was rattled and relaxed, and no other site was searched. PBEsol relaxed the atoms to 0.005 eV/Å without strain, and to 0.01 at each strain of the series. r²SCAN and RPBE each moved the atoms again, without strain. Each method has its own lattice and elastic constants, and its cutoff's middle is 390 eV in PBEsol, 450 eV in r²SCAN and 390 eV in RPBE. Each relaxed cell was searched for lower electronic states of that symmetry. A strained one starts from the unstrained structure and magnetic order, so another form may come lower under strain. Dipoles come from the stress less the perfect supercell's, averaged over the defect's own symmetry.", "known_error": "On about 4×4×4 k-points the main method (PBEsol, or RPBE in Fe, Co and Ni) missed 63 measured volumes of solutes and vacancies in elemental metals by just over 25% of their mean size on average, with every clear sign right, which narrowly fails a mark that was set beforehand. It was worst in iron and for both vacancies that were checked, whose contractions came out about twice the measured ones. No compound was checked. The series' departures from straight lines depend on the k-mesh, and are unsure.", "definitions": "Strain and stress are positive in tension. The conventional cell's a lies along x and its b in the plane of x and y, and tensors are listed as xx, yy, zz, yz, xz and xy. The elastic dipole is minus the formation energy's slope in the strain, with the atoms' chemical potentials fixed. The relaxation volume is that energy's slope in the pressure, where 1 Å³ is 6.24 meV/GPa. It's the crystal's change of volume at a fixed number of sites. An atom's listed neighbours are only its nearest, and may leave out bonds that are over about a tenth longer. Under biaxial strain the crystal is a film on the named plane with a free face, and under uniaxial stress a bar along the named direction with free sides, both by linear elasticity.", "notes": [], "host_crystal": {"space_group": "Pm-3m", "a_b_c_Å": {"PBEsol": [2.976, 2.976, 2.976], "r²SCAN": [2.983, 2.983, 2.983], "RPBE": [3.021, 3.021, 3.021]}, "volume_per_atom_Å3": {"PBEsol": 13.18, "r²SCAN": 13.27, "RPBE": 13.79}, "bulk_modulus_GPa": {"PBEsol": 219, "r²SCAN": 221, "RPBE": 194}, "elastic_constants_in_PBEsol_GPa": {"C11": 337, "C12": 160, "C44": 136}}, "structure_in_PBEsol": {"point_group_within_0.04_Å": "m-3m", "in_words": "One Rh has 8 Ru at 2.60 Å, and lies on a site of Al, which in the perfect crystal has 8 neighbours at a mean 2.58 Å.", "nearest_atoms_Å": ["Rh 0.00 0.00 0.00", "Ru -1.50 -1.50 -1.50", "Ru -1.50 -1.50 1.50", "Ru 1.50 -1.50 -1.50", "Ru 1.50 -1.50 1.50", "Ru -1.50 1.50 -1.50", "Ru 1.50 1.50 -1.50", "Ru -1.50 1.50 1.50", "Ru 1.50 1.50 1.50"]}, "Bader_charges_and_volumes_in_PBEsol": "Rh -0.29 e and 14.3 Å³; the perfect host's Al +1.95 e and 5.3 Å³; the perfect host's Ru -1.95 e and 21.1 Å³", "elastic_dipole_eV": {"PBEsol": [2.3, 2.3, 2.3, 0.0, 0.0, 0.0], "r²SCAN": [2.7, 2.7, 2.7, 0.0, 0.0, 0.0], "RPBE": [2.5, 2.5, 2.5, 0.0, 0.0, 0.0]}, "relaxation_volume_Å3": {"PBEsol": 1.7, "r²SCAN": 2.0, "RPBE": 2.0}, "slopes_of_the_formation_energy": {"meV_per_%_of_biaxial_strain": {"(0 0 1)": {"PBEsol": -24, "r²SCAN": -29, "RPBE": -26}}, "meV_per_%_of_strain_under_uniaxial_stress": {"[1 0 0]": {"PBEsol": -8, "r²SCAN": -10, "RPBE": -9}}}, "agreement_of_the_methods": "Each of the defect's volumes and slopes has 3 methods. Of the 3 that aren't close to zero, they agree on every sign, and their range is a median 17% of the largest size.", "series_in_PBEsol": {"hydrostatic_pressure": {"volume_change_%": [-1.5, 0.0, 1.5], "pressure_GPa": [3.41, 0.0, -3.17], "defect": {"change_in_formation_energy_meV": [37, 0, -32], "mean_distance_from_Rh_to_its_8_nearest_Ru_Å": [2.588, 2.6, 2.611]}}, "biaxial_strain_on_(0 0 1)": {"strain_%": [-2.0, -1.0, 0.0, 1.0, 2.0], "stress_GPa": [-7.35, -3.56, 0.0, 3.35, 6.53], "volume_change_per_unit_strain": 1.05, "defect": {"change_in_formation_energy_meV": [32, 20, 0, -28, -61], "mean_distance_from_Rh_to_its_8_nearest_Ru_Å": [2.585, 2.592, 2.6, 2.608, 2.618]}}, "uniaxial_stress_along_[1 0 0]": {"strain_%": [-1.0, 0.0, 1.0], "stress_GPa": [-2.4, 0.0, 2.28], "volume_change_per_unit_strain": 0.36, "defect": {"change_in_formation_energy_meV": [6, 0, -10], "mean_distance_from_Rh_to_its_8_nearest_Ru_Å": [2.597, 2.6, 2.603]}}}, "run_times": ["PBEsol relaxation, in the DFT code (128 atoms): 23 s on 32 vCPUs (AMD EPYC).", "PBEsol relaxation and search for lower states of the perfect supercell, in the DFT code (128 atoms): 69 s on 32 vCPUs (AMD EPYC).", "PBEsol relaxation and search for lower states, in the DFT code (128 atoms): 283 s on 32 vCPUs (AMD EPYC).", "PBEsol relaxations and searches for lower states under strain of the perfect supercell, in the DFT code, 3 runs (128 atoms): 167 to 805 s each on 32 vCPUs (AMD EPYC).", "PBEsol relaxations and searches for lower states under strain, in the DFT code, 3 runs (128 atoms): 557 to 4,139 s each on 32 vCPUs (AMD EPYC, Intel Xeon).", "r²SCAN relaxation and search for lower states of the perfect supercell, in the DFT code (128 atoms): 114 s on 32 vCPUs (AMD EPYC).", "r²SCAN relaxation and search for lower states, in the DFT code (128 atoms): 597 s on 32 vCPUs (AMD EPYC).", "RPBE relaxation and search for lower states of the perfect supercell, in the DFT code (128 atoms): 80 s on 32 vCPUs (AMD EPYC).", "RPBE relaxation and search for lower states, in the DFT code (128 atoms): 507 s on 32 vCPUs (Intel Xeon)."]}